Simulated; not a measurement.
{"formula": "Ti5Fe4Al", "space_group": "P4/mmm", "property": "relaxed structure and formation energy", "method": {"name": "r²SCAN", "program": "dft", "known_error": "On magnetic metals in our tests, it missed measured formation enthalpies by 0.08 eV per atom and volumes by 2% on average. Its competing phases and elements may have used any of our builds. Put on one zero, their energies agreed within 0.13 meV per atom in nine of ten, but about one magnetic run in fifty ended in another state."}, "notes": ["A learned potential took the relaxation's first steps, and DFT finished it. No distortion of lower symmetry was looked for, except any that an order of spins or orbitals brings, so the crystal may be unstable against one.", "The hull is built from a list of measured and predicted phases of these elements, in the same method. Most of those were relaxed by a learned potential and then loosely by DFT, which in a few left the potential's cell as it was.", "In our tests the cohesive energies of 22 transition metals missed by 0.4 eV per atom on average, and a compound carries its elements' errors in proportion.", "The states at the Fermi level are averaged over about 0.1 eV.", "A label such as Ti1 counts that element's sites, in the structure's order.", "The formation energy is relative to ω-Ti (lower in r²SCAN than its usual form), ferromagnetic bcc Fe and fcc Al.", "Our list of phases has no other structure of this formula, so none was compared.", "r²SCAN puts the magnetic metals Cr, Fe and Co too low in energy beside many of their compounds, so one that has been made can seem unstable, most of all where that element is among its competing phases. In our tests, the formation energies of CoSb, Co₂P, Zr₂Co, HfCo₂, FeGe, FeSi and Cr₃Si lay about 0.1 to 0.2 eV per atom above measured ones, but those of Pt's alloys with Cr or Fe (CrPt₃, FePt, FePt₃ and Fe₃Pt) lay about as far below.", "r²SCAN can give a metal moments that are too large, or that the real one lacks, and can choose the wrong order."], "caution": "Some of these results are doubtful; see the notes after them.", "structure": {"cell": {"a": 3.036, "c": 15.182}, "sites": [["Ti", "1a", 0, 0, 0], ["Ti", "2g", 0, 0, 0.1949], ["Ti", "2g", 0, 0, 0.3854], ["Fe", "2h", 0.5, 0.5, 0.0984], ["Fe", "2h", 0.5, 0.5, 0.2976], ["Al", "1d", 0.5, 0.5, 0.5]], "relaxed_in": "r²SCAN", "before_relaxation": {"source": "a calculated one from the Alexandria database", "space_group": "P4/mmm", "cell": {"a": 2.967, "c": 15.388}, "sites": [["Ti", "1a", 0, 0, 0], ["Ti", "2g", 0, 0, 0.1911], ["Ti", "2g", 0, 0, 0.3809], ["Fe", "2h", 0.5, 0.5, 0.0955], ["Fe", "2h", 0.5, 0.5, 0.2879], ["Al", "1d", 0.5, 0.5, 0.5]]}}, "values": {"formation_energy_eV_per_atom": -0.253, "energy_above_hull_meV_per_atom": 19, "cohesive_energy_eV_per_atom": 4.82, "band_gap_eV": 0.0, "states_at_fermi_level_per_eV_per_atom": 0.58, "unenhanced_sommerfeld_coefficient_mJ_per_K2_per_mol_of_atoms": 1.36, "density_g_per_cm3": 5.81, "volume_Å3_per_atom": 13.99, "magnetic_order": "ferrimagnetic", "kind_of_order_is_decided_in_this_method": false, "net_moment_μB_per_formula_unit": 1.84, "dimensions_of_bonding": 3, "is_polar": false, "nearest_neighbours_Å": {"Ti–Fe": 2.53, "Ti–Al": 2.76}, "neighbours": {"Ti1": "8 Fe at 2.62 Å and 6 Ti (2 at 2.96 and 4 at 3.04 Å)", "Ti2": "8 Fe (4 at 2.60 and 4 at 2.65 Å) and 6 Ti (1 at 2.89, 1 at 2.96 and 4 at 3.04 Å)", "Ti3": "4 Fe at 2.53 Å, 4 Al at 2.76 Å and 6 Ti (1 at 2.89, 4 at 3.04 and 1 at 3.48 Å)", "Fe1": "8 Ti (4 at 2.60 and 4 at 2.62 Å) and 6 Fe (1 at 2.99, 1 at 3.02 and 4 at 3.04 Å)", "Fe2": "8 Ti (4 at 2.53 and 4 at 2.65 Å), 5 Fe (1 at 3.02 and 4 at 3.04 Å) and 1 Al at 3.07 Å", "Al": "8 Ti at 2.76 Å, 4 Al at 3.04 Å and 2 Fe at 3.07 Å"}, "lowest_mixture_of_other_formulas": [{"formula": "TiFe", "space_group": "Pm-3m", "share_of_atoms": 0.711, "formation_energy_eV_per_atom": -0.228, "structure_is_from": "the Materials Project"}, {"formula": "Ti5Fe2Al4", "space_group": "Pbam", "share_of_atoms": 0.244, "formation_energy_eV_per_atom": -0.394, "structure_is_from": "our own calculations"}, {"formula": "Ti3Al", "space_group": "P6_3/mmc", "share_of_atoms": 0.044, "formation_energy_eV_per_atom": -0.296, "structure_is_from": "the Materials Project"}], "energy_above_that_mixture_meV_per_atom": 19}, "notes_on_the_results": {"notes": ["The relaxed crystal is itself among the listed phases, one from Alexandria.", "The magnetic order is undecided, since the lowest states are too close to rank with confidence."]}, "run_times": {"relaxation_and_ground_state": ["The learned potential PET-OMat, first guess at the structure, which DFT may not use (10 atoms): 11 s on 4 vCPUs (AMD EPYC).", "r²SCAN single point, 2 runs (10 atoms, spin-polarised): 39 s (256 k-points, light settings) and 2.2 min (64 k-points) on 4 vCPUs (AMD EPYC).", "r²SCAN relaxation, 3 runs (spin-polarised): from 27 s (10 atoms, 324 k-points, 11 steps) to 50 s (20 atoms, 338 k-points, 6 steps) on 16 vCPUs (AMD EPYC), summing to 1.8 min.", "r²SCAN relaxation (10 atoms, 288 k-points, 6 steps): 27 s on 4 vCPUs (AMD EPYC).", "r²SCAN single point, 51 runs (light settings): from 10 s (10 atoms, 256 k-points) to 48 s (20 atoms, 128 k-points, spin-polarised) on 4 vCPUs (AMD EPYC), summing to 23 min.", "r²SCAN single point, 14 runs (spin-polarised): from 11 s (20 atoms, 128 k-points, light settings) to 29 s (20 atoms, 338 k-points) on 16 vCPUs (AMD EPYC), summing to 4.3 min.", "r²SCAN relaxation, 2 runs (20 atoms, 144 k-points, spin-polarised, 13 steps): 3.8 to 4.1 min each on 16 vCPUs (AMD EPYC).", "r²SCAN single point with band energies (10 atoms, 676 k-points, bands at 162 k-points, spin-polarised): 26 s on 16 vCPUs (AMD EPYC).", "Together these used 5.6 vCPU-hours."]}}